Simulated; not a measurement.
{"formula": "BaTm2CuO5", "space_group": "Pnma", "property": "the electronic and static permittivities, Born charges and optical vibrations at Γ", "method": {"name": "the dielectric response, starting from the crystal as relaxed in PBEsol", "program": "our DFT code", "run_in": "PBEsol", "as_run": ["Our DFT code calculated the response to a field and the vibrations at Γ by perturbation theory in PBEsol, for the relaxed crystal, in its magnetic order and averaged over that order's domains."], "by_quantity": ["birefringence: PBEsol, of the electrons alone, at long wavelengths; in size", "refractive index: PBEsol, of the electrons alone, at long wavelengths"], "in_general": "Perturbation theory gives the electronic permittivity and, except in most magnets, the Born charges. Where it can't take the ground state's functional, another stands in. Harmonic vibrations give the ions' part. Against measurements, r²SCAN's electronic permittivity was typically 5% off (HSE06's 2%), at worst 31% high or 66% low, and the top frequency 3%. Across 120 crystals, r²SCAN's static permittivity was typically 4% off below 20, and 21% above. Our DFT code gives the electrons' response and force constants. A repeat uses VASP. Our own scripts take slopes where runs give only forces or Berry phases, impose symmetry and sum rules, find the modes, and apply Gonze and Lee's formulas.", "caveats": ["In our tests r²SCAN's ε∞ was 7% above measurement in GaAs, but 29% in Cu₂O, whose band edge has d states.", "Our PAW files hold the 4f electrons of Tm in the core, as those of a trivalent ion, so its 4f moments and levels are left out unless a method treats that shell by name."]}, "notes": ["Our DFT code calculated the response to a field and the vibrations at Γ by perturbation theory in PBEsol, for the relaxed crystal, in its magnetic order and averaged over that order's domains."], "caution": "Some of these results are doubtful; see the notes after them.", "values": {"electronic_permittivity": 7.07, "static_permittivity": 20.3, "refractive_index": 2.659, "birefringence": 0.673, "lowest_optical_vibration_at_Γ_in_cm⁻¹": 64, "highest_vibration_at_Γ_without_the_longitudinal_shift_in_cm⁻¹": 604, "highest_vibration_at_Γ_with_the_longitudinal_shift_in_cm⁻¹": 605}, "structure": {"cell": {"a": 11.939, "b": 5.559, "c": 7.003}, "sites": [["Ba", "4c", 0.0956, 0.25, 0.0698], ["Tm", "4c", 0.2121, 0.25, 0.6157], ["Tm", "4c", 0.4255, 0.25, 0.8984], ["Cu", "4c", 0.3395, 0.25, 0.2848], ["O", "4c", 0.399, 0.25, 0.5847], ["O", "8d", 0.067, 0.5042, 0.6628], ["O", "8d", 0.2273, 0.0022, 0.3584]], "relaxed_in": "PBEsol", "starting_structure": "a calculated one from the Materials Project"}, "notes_on_the_results": {"notes": ["Electronic permittivity ε∞, with the ions held: 7.82 along a, 8.42 along b and 4.97 along c, with a mean of 7.07. Well below the gap and above the vibrations, the mean gives a refractive index of 2.659, and the birefringence is 0.673. In PBEsol, whose gaps are usually too narrow, the least direct gap is only 0.76 eV, so the index and the figures that follow from it may be too large. In our tests r²SCAN's ε∞ was 7% above measurement in GaAs, but 29% in Cu₂O, whose band edge has d states.", "Born charges in e, as means over directions, with their range over an element's sites: Ba +2.85, Tm +3.65 to +4.12, Cu +1.44, O −2.62 to −2.34.", "Static permittivity, with the ions free and the cell held: 20.1 along a, 21.5 along b and 19.3 along c, with a mean of 20.3. Of the 13.2 that the ions add to the mean, 1.97 comes from the vibration at 266 cm⁻¹ (kinetic energy 79% O and 15% Tm), 1.60 from that at 203 cm⁻¹ (41% O, 38% Cu and 20% Tm) and 1.23 from that at 97 cm⁻¹ (75% Ba and 16% Tm). The lowest vibration that adds 0.1 or more is at 94 cm⁻¹ (54% Ba and 41% Tm), and adds 0.19. The polar vibrations' mean frequency, weighted by what each adds and taken over inverse squares, is 172 cm⁻¹.", "Optical vibrations at Γ, without the longitudinal shift, run from 64 to 604 cm⁻¹, and number 105. The lowest one's kinetic energy is 58% Tm, 19% Ba and 13% O, and the highest one's 100% O. With the field that a long polar wave brings, the highest frequency in any direction is 605 cm⁻¹."], "on_the_method": {"caveats": ["In PBEsol, whose gaps are usually too narrow, the least direct gap is only 0.76 eV, so the index and the figures that follow from it may be too large."]}}, "run_times": {"this_calculation": ["Our DFT code, PBEsol DFPT Γ-point phonons, permittivity and Born charges with their ground state (72 atoms, 48 k-points, 192-point k-mesh for the field's response in a reduced basis, spin-polarised): 9.4 h on 32 vCPUs (AMD EPYC)."]}}